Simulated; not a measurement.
{"formula": "Na5Nd4Si4O16F", "space_group": "I-4", "property": "point defect", "of": {"defect": "Na vacancy", "site": ["Na", "2a", 0, 0, 0]}, "method": {"name": "HSE06 supercell at one k-point, with the atoms held where r²SCAN left them after a search in PBEsol, and corrected for its size", "program": "VASP 6.6.1, with our DFT code for the band gap and the permittivities, and pydefect 0.10.1 for the correction", "known_error": "This sort of defect wasn't checked systematically, but donors' levels deeper than 0.1 eV were 0.3 eV from measured ones on average, and anion vacancies' 0.5 eV; it binds localised holes less deeply than our study in r²SCAN, by up to 2 eV in the widest gaps."}, "notes": ["The remaining notes are on the crystal's structure and ground state.", "Nd is calculated as trivalent, with its 4f electrons held in the core, so their moment and levels are left out. Its PAW file is pslibrary's, regenerated with an added f projector that was set by agreement with VASP.", "The gap in r²SCAN is usually too narrow, but the 4f levels that are left out, above all Pr's and Tb's, can really lie inside a wide gap, and make the real one narrower still."], "caution": "Some of these results are doubtful; see the notes after them.", "values": {"host_band_gap_eV": 6.32, "stable_charges": [0, -1], "further_charges_may_be_stable": true, "transition_levels": [{"charges": "0/-1", "above_valence_band_eV": null, "below_conduction_band_eV": null}]}, "structure": {"cell": {"a": 11.922, "c": 5.483}, "sites": [["Na", "2a", 0, 0, 0], ["Na", "8g", 0.0887, 0.3944, 0.4849], ["Nd", "8g", 0.1171, 0.8159, 0.4788], ["Si", "8g", 0.1016, 0.2476, 0.9905], ["O", "8g", 0.0362, 0.2155, 0.7396], ["O", "8g", 0.0464, 0.184, 0.2231], ["O", "8g", 0.106, 0.3835, 0.0293], ["O", "8g", 0.2021, 0.7697, 0.0532], ["F", "2b", 0, 0, 0.5]], "relaxed_in": "r²SCAN", "starting_structure": "a calculated one from the Materials Project"}, "ground_state": {"method": "r²SCAN", "program": "our DFT code", "energy_above_hull_meV_per_atom": 0, "magnetic_order_without_4f_moments": "none"}, "notes_on_the_results": {"notes": ["Charges from +1 to −1 were calculated, in a supercell of 90 atoms whose images lie 11.8 Å apart. There, at one mean-value k-point, away from Γ, VASP relaxed eight defect structures with PBEsol, and then, with r²SCAN, the best at each charge that the defect held. A relaxation stops, often at its first step in the second functional, once it is predicted to gain under 4 meV more in the first or 8 meV in the second, and that gain is counted. One that runs out of steps may have up to 50 meV left. The size correction (after Kumagai and Oba) uses a static permittivity of 10.3 to 16.3 by axis. Of two sites it is on the one that is lowest at a charge of −1, by 0.12 eV in PBEsol. Its other charges were started only there, and on another site its levels may differ.", "VASP then ran HSE06 on two of the defect's structures and on the perfect cell, with the atoms held. Those are the states that were stable in r²SCAN or might become so, and the hybrid hasn't tested any other charge. The valence-band top is the perfect cell's highest level, moved by r²SCAN's step from its k-point to the true top, and the gap of 6.3 eV is HSE06's by our DFT code. The 4f electrons of Nd are held in the core, so any band edge, level or trapping that they would bring is left out.", "As the Fermi level rises through the gap, the defect's charge goes from 0 to −1. (0/−1) isn't settled: at a charge of 0, the study in r²SCAN, with self-interaction taken out, traps its hole, and the hybrid binds it less than that study does, and by under 0.6 eV if at all, on a structure from that study. It isn't known whether the defect can turn positive.", "Counting from the valence-band top, the study from r²SCAN's energies, in the same gap, has (0/−1) at 1.30 eV. That study's energy at a charge of 0 isn't plain r²SCAN's, whose self-interaction tends to spread a carrier. The trapped hole's energy is taken from its orbital, as calculated in the same structure without that carrier.", "At a charge of −1, its 8 nearest O (at first 2.57 to 2.97 Å away) move about 0.15 Å outwards, and its 2 nearest F (at first 2.74 Å away) move by under 0.05 Å on average.", "With self-interaction taken out, the study in r²SCAN traps a hole 1.30 eV from the valence-band top, at a charge of 0. Methods can differ by half an eV or more on such a carrier, even on one structure.", "These further numbers aren't settled. A state at a charge of 0 isn't counted, since a carrier is bound less than in r²SCAN with its self-interaction taken out. If it is counted, then by HSE06's own states, at 0 and −1, (0/−1) lies 0.53 eV above the valence-band top.", "No starting structure put a second hole into the first one's distortion, so a state with two may lie lower than any here, which would deepen its level or add one.", "HSE06 often makes so wide a gap too narrow, by a few tenths of an eV or, in the widest, by over 2 eV, so levels may lie further from one edge or both than is given, and one just inside the true gap may be missed."]}, "run_times": {"this_property": ["Our DFT code, r²SCAN single point (30 atoms, 24 k-points): 17 s on 4 vCPUs (AMD EPYC).", "Our DFT code, HSE06 single point with band energies (30 atoms, 24 k-points, bands at 1 k-point): 2.0 min on 16 vCPUs (AMD EPYC).", "Our DFT code, r²SCAN single point with band energies (30 atoms, 81 k-points, bands at 4 k-points): 13 s on 16 vCPUs (AMD EPYC).", "Our DFT code, r²SCAN DFPT Γ-point phonons, permittivity and Born charges with their ground state (30 atoms, 24 k-points): 16 min on 16 vCPUs (AMD EPYC).", "pydefect, finite-size charge corrections, 16 runs: 2 to 3 s each on 4 vCPUs, summing to 36 s.", "Its runs, timed or not, include those on the perfect crystal, and the semilocal search for the defect's structures."]}}